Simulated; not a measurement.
{"formula": "Y4Mg3Ag10", "space_group": "Cmce", "property": "Bader charges", "method": {"name": "r²SCAN, with Bader's analysis of the density", "program": "our DFT code", "known_error": "In our tests on over 100 crystals, our DFT code's and VASP's mean charges of an element differed by 0.01 e in the median, and by about 0.3 e at most, in perchlorates, where our DFT code's match a calculation with all the electrons."}, "notes": ["Sites are numbered by element in the order of the structure's list, and are given only where an element's atoms differ by 0.05 e or more.", "A Bader charge is not an oxidation state: in a salt it's usually smaller, and in an alloy it also counts how the atoms share the space.", "Our own script averages the atoms' charges, and gives any maximum of the density on a bond between two like atoms of a non-metal or metalloid to those atoms.", "Electrons between the atoms, as in an electride, count as an atom's unless the density has a maximum there."], "structure": {"cell": {"a": 13.736, "b": 10.05, "c": 10.159}, "sites": [["Y", "8d", 0.3006, 0, 0], ["Y", "8f", 0, 0.1963, 0.2976], ["Mg", "4a", 0, 0, 0], ["Mg", "8e", 0.25, 0.2312, 0.25], ["Ag", "8f", 0, 0.0974, 0.5964], ["Ag", "16g", 0.1396, 0.2063, 0.0204], ["Ag", "16g", 0.1404, 0.0289, 0.794]], "relaxed_in": "r²SCAN", "starting_structure": "a calculated one from the Materials Cloud three-dimensional crystals database, as copied in the data set Massive Atomic Diversity"}, "values": {"mean_charges_e": {"Y": 1.69, "Mg": 1.49, "Ag": -1.12}, "charges_of_unlike_sites_e": {"Ag1": -0.8, "Ag2": -1.21, "Ag3": -1.2}, "mean_basin_volumes_Å3": {"Y": 16.3, "Mg": 7.1, "Ag": 26.4}}, "ground_state": {"method": "r²SCAN", "program": "our DFT code", "energy_above_hull_meV_per_atom": 0, "magnetic_order": "none"}, "run_times": {"this_property": ["Our DFT code, r²SCAN single point with Bader charges (34 atoms, 128 k-points): 55 s on 16 vCPUs (AMD EPYC)."]}}